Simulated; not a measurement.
{"formula": "CuV2Te2O10", "space_group": "P-1", "property": "effective masses", "method": {"name": "r²SCAN without spin–orbit coupling or phonons, as the bare bands' conductivity masses, averaged over each edge's carriers at 300 K", "program": "The DFT code and BoltzTraP2 26.3.1"}, "notes": ["A carrier's mass is the harmonic mean over directions.", "The distance to the next band is the least at one k-point, among the states within 0.1 eV of the edge.", "The moments are held in their order, which a real crystal may have lost at 300 K. Another order, even of nearly the same energy, can halve or double a heavy mass.", "Values are capped at 50 mₑ. A heavier mass is only rough, and the interpolation's noise can make it far too light.", "The remaining notes are on the crystal's structure and ground state.", "r²SCAN binds monovalent Cu in oxides too weakly against divalent Cu and the metal, by about 0.1 eV for each Cu atom in our test against measurement. So it makes Cu₂O unstable against CuO and Cu, though the real one is stable.", "r²SCAN can choose the wrong magnetic order, or give one to a crystal that really has none."], "caution": "Some of these results are doubtful; see the notes after them.", "values": {"electron_mass_mₑ": 7.6, "electron_masses_by_direction_mₑ": {"at 3° from [11−1]": 3.4, "at 6° from [1−1−1]": 11, "at 18° from [101]": "over 50"}, "electron_density_of_states_mass_mₑ": 9.9, "effective_density_of_conduction_states_at_300_K_per_cm3": 7.8e+20, "distance_to_the_next_conduction_band_of_its_spin_eV": 0.7, "hole_mass_mₑ": 13, "hole_masses_by_direction_mₑ": {"at 16° from [10−1]": 7.8, "at 9° from [1−10]": 18, "at 9° from [111]": 25}, "hole_density_of_states_mass_mₑ": 8.6, "effective_density_of_valence_states_at_300_K_per_cm3": 6.3e+20, "distance_to_the_next_valence_band_of_its_spin_eV": 0.18}, "structure": {"cell": {"a": 4.848, "b": 6.42, "c": 6.401, "alpha": 85.59, "beta": 71.01, "gamma": 71.55}, "sites": [["Cu", "1a", 0, 0, 0], ["V", "2i", 0.3607, 0.3668, 0.8818], ["Te", "2i", 0.282, 0.2167, 0.4086], ["O", "2i", 0.0456, 0.2833, 0.0251], ["O", "2i", 0.2799, 0.4137, 0.617], ["O", "2i", 0.296, 0.9563, 0.6708], ["O", "2i", 0.3522, 0.8596, 0.176], ["O", "2i", 0.4042, 0.4205, 0.173]], "relaxed_in": "r²SCAN", "starting_structure": "a calculated one from the Open Quantum Materials Database"}, "ground_state": {"method": "r²SCAN", "program": "dft", "energy_above_hull_meV_per_atom": 1, "magnetic_order": "antiferromagnetic"}, "notes_on_the_results": {"notes": ["Electrons: 3.42 mₑ at 3° from [11−1], 10.8 at 6° from [1−1−1] and 100 at 18° from [101], with a harmonic mean of 7.61. Their density-of-states mass, with all bands and valleys, is 9.91 mₑ. At the edge's own wavevector, the next band of its spin lies 0.96 eV higher. Among the states within 0.1 eV of the edge, that vertical distance falls to about 0.70 eV.", "The gap of these bands, 1.17 eV, is well under HSE06's, 2.99, but HSE06 can overstate the gaps of such compounds, so either may be the nearer.", "The magnetic cell is twice as large as the crystal's primitive cell. That folds the bands, so the next band can be the same one, brought from another wavevector.", "The remaining notes are on the crystal's structure and ground state.", "Without a U, the gap in r²SCAN of a compound with moments on an open d shell can be several times too narrow."], "on_the_method": {"known_error": "We have no test on magnets or on bands as narrow as its electrons' and holes', whose masses depend strongly on the functional, and whose real carriers often hop as small polarons."}}, "run_times": {"this_property": ["r²SCAN single point with band energies, 4 runs (30 atoms, 120 k-points, spin-polarised): from 53 s (bands at 82 k-points) to 2.2 min (bands at 300 k-points) on 16 vCPUs (AMD EPYC), summing to 7.2 min.", "BoltzTraP2, band interpolation and Boltzmann transport (30 atoms, 10 bands, 346 irreducible k-points): 4 s on 4 vCPUs (AMD EPYC).", "Together these used 1.9 vCPU-hours."]}}